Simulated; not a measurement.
{"formula": "Ta2FeB2", "space_group": "P4/mbm", "property": "Bader charges", "method": {"name": "r²SCAN, with Bader's analysis of the density", "program": "our DFT code", "known_error": "In our tests on over 100 crystals, our DFT code's and VASP's mean charges of an element differed by 0.01 e in the median, and by about 0.3 e at most, in perchlorates, where our DFT code's match a calculation with all the electrons."}, "notes": ["A Bader charge is not an oxidation state: in a salt it's usually smaller, and in an alloy it also counts how the atoms share the space.", "Our own script averages the atoms' charges, and gives any maximum of the density on a bond between two like atoms of a non-metal or metalloid to those atoms.", "Electrons between the atoms, as in an electride, count as an atom's unless the density has a maximum there.", "The values leave out spin–orbit coupling.", "The remaining notes are on the crystal's structure and ground state.", "r²SCAN can give a metal moments that are too large, or that the real one lacks, and can choose the wrong order."], "structure": {"cell": {"a": 5.884, "c": 3.252}, "sites": [["Ta", "4g", 0.1811, 0.6811, 0], ["Fe", "2b", 0, 0, 0.5], ["B", "4h", 0.3916, 0.8916, 0.5]], "relaxed_in": "r²SCAN", "starting_structure": "a calculated one from the Materials Project"}, "values": {"mean_charges_e": {"Ta": 1.35, "Fe": -0.12, "B": -1.29}, "mean_basin_volumes_Å3": {"Ta": 12.3, "Fe": 11.6, "B": 10.0}}, "ground_state": {"method": "r²SCAN", "program": "our DFT code", "energy_above_hull_meV_per_atom": 0, "magnetic_order": "antiferromagnetic"}, "run_times": {"this_property": ["Our DFT code, r²SCAN single point with Bader charges (10 atoms, 784 k-points, spin-polarised): 14 s on 16 vCPUs (AMD EPYC)."]}}